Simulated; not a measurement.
{"formula": "C16H20CuMo6N6O22", "space_group": "P-1", "property": "effective masses", "method": {"name": "r²SCAN+rVV10 without spin–orbit coupling or phonons, as the bare bands' conductivity masses, averaged over each edge's carriers at 300 K", "program": "The DFT code and BoltzTraP2 26.3.1"}, "notes": ["A carrier's mass is the harmonic mean over directions.", "The distance to the next band is the least at one k-point, among the states within 0.1 eV of the edge.", "A density-of-states mass is that of one band with both spins which would hold as many carriers.", "The moments are held in their order, which a real crystal may have lost at 300 K. Another order, even of nearly the same energy, can halve or double a heavy mass.", "Values are capped at 50 mₑ. A heavier mass is only rough, and the interpolation's noise can make it far too light.", "Coordinates of k are in the reciprocal axes of the conventional cell.", "The remaining notes are on the crystal's structure and ground state.", "r²SCAN binds monovalent Cu in oxides too weakly against divalent Cu and the metal, by about 0.1 eV for each Cu atom in our test against measurement. So it makes Cu₂O unstable against CuO and Cu, though the real one is stable.", "Without a U, the gap in r²SCAN+rVV10 of a compound with moments on an open d shell can be several times too narrow.", "r²SCAN+rVV10 can choose the wrong magnetic order, or give one to a crystal that really has none."], "caution": "Some of these results are doubtful; see the notes after them.", "structure": {"cell": {"a": 7.606, "b": 9.802, "c": 10.322, "alpha": 106.11, "beta": 92.3, "gamma": 98.62}, "sites": [["Cu", "1a", 0, 0, 0], ["Mo", "2i", 0.0072, 0.8996, 0.6148], ["Mo", "2i", 0.3031, 0.1963, 0.6412], ["Mo", "2i", 0.491, 0.077, 0.359], ["C", "2i", 0.1542, 0.7247, 0.8856], ["C", "2i", 0.1705, 0.6103, 0.2955], ["C", "2i", 0.1841, 0.6463, 0.0657], ["C", "2i", 0.2133, 0.6156, 0.9289], ["C", "2i", 0.2186, 0.5393, 0.3855], ["C", "2i", 0.2254, 0.5726, 0.1642], ["C", "2i", 0.3254, 0.461, 0.128], ["C", "2i", 0.373, 0.3959, 0.2229], ["O", "2i", 0.0008, 0.7203, 0.5918], ["O", "2i", 0.0208, 0.0314, 0.2145], ["O", "2i", 0.0471, 0.128, 0.593], ["O", "2i", 0.2542, 0.9568, 0.6191], ["O", "2i", 0.2607, 0.0922, 0.4146], ["O", "2i", 0.2545, 0.1059, 0.0134], ["O", "2i", 0.3096, 0.235, 0.8154], ["O", "2i", 0.3329, 0.3599, 0.6076], ["O", "2i", 0.4264, 0.7451, 0.6201], ["O", "2i", 0.449, 1.0042, 0.187], ["O", "2i", 0.4817, 0.8737, 0.4028], ["N", "2i", 0.0921, 0.8163, 0.9882], ["N", "2i", 0.1091, 0.7668, 0.0957], ["N", "2i", 0.3198, 0.4367, 0.348], ["H", "2i", 0.0778, 0.8281, 0.1859], ["H", "2i", 0.0917, 0.6948, 0.3296], ["H", "2i", 0.1516, 0.7398, 0.7861], ["H", "2i", 0.1803, 0.5627, 0.4878], ["H", "2i", 0.2662, 0.5249, 0.8681], ["H", "2i", 0.2925, 0.1348, 0.9336], ["H", "2i", 0.3567, 0.3882, 0.4186], ["H", "2i", 0.3657, 0.4236, 0.0265], ["H", "2i", 0.3429, 0.0577, 0.0454], ["H", "2i", 0.4538, 0.3122, 0.2038]], "relaxed_in": "r²SCAN+rVV10", "starting_structure": "a measured one from the Crystallography Open Database"}, "values": {"electron_mass_mₑ": "over 50", "electron_masses_by_direction_mₑ": {"along a": "over 50", "at 14° from [01−1]": "over 50", "at 19° from [011]": "over 50"}, "electron_mass_within_layers_mₑ": "over 50", "electron_density_of_states_mass_mₑ": 12, "effective_density_of_conduction_states_at_300_K_per_cm3": 1.1e+21, "conduction_bottom_at": "zone-boundary point k = (0, 0, 0.5)", "distance_to_the_next_conduction_band_of_its_spin_eV": 0.79, "distance_to_the_conduction_bottom_of_the_other_spin_eV": 0.8, "hole_mass_mₑ": "over 50", "hole_masses_by_direction_mₑ": {"at 7° from c": "over 50", "at 9° from a": "over 50", "at 3° from the normal to the ac plane": "over 50"}, "hole_mass_within_layers_mₑ": "over 50", "hole_density_of_states_mass_mₑ": 11, "effective_density_of_valence_states_at_300_K_per_cm3": 9.5e+20, "valence_top_at": "zone-boundary point k = (0, 0, 0.5)", "distance_to_the_next_valence_band_of_its_spin_eV": 0.95, "distance_to_the_valence_top_of_the_other_spin_eV": 0.63}, "ground_state": {"method": "r²SCAN+rVV10", "program": "dft", "energy_above_hull_meV_per_atom": 165, "magnetic_order": "ferromagnetic", "kind_of_order_is_decided_in_this_method": false}, "notes_on_the_results": {"notes": ["Electrons, whose edge lies at the zone-boundary point k = (0, 0, 0.5): 270 mₑ along a, 2900 at 14° from [01−1] and 4500 at 19° from [011], with a harmonic mean of 700. Within the layers the mass runs from 270 mₑ along a to 3100 at 2° from c, with a harmonic mean of 490. Their density-of-states mass, that of one band with both spins which would hold as many carriers as all their valleys do, is 12.1 mₑ. At the edge's own wavevector, the next band of its spin lies 0.93 eV higher. Among the states within 0.1 eV of the edge, that vertical distance falls to about 0.79 eV. The other spin's edge lies about 0.80 eV higher.", "Holes, whose edge lies at the zone-boundary point k = (0, 0, 0.5): 140 mₑ at 7° from c, 640 at 9° from a and 1700 at 3° from the normal to the ac plane, with a harmonic mean of 330. Within the layers the mass runs from 140 mₑ at 7° from c to 640 at 9° from a, with a harmonic mean of 240. Their density-of-states mass, that of one band with both spins which would hold as many carriers as all their valleys do, is 11.3 mₑ. At the edge's own wavevector, the next band of its spin lies 1.05 eV lower. Among the states within 0.1 eV of the edge, that vertical distance falls to about 0.95 eV. The other spin's edge lies about 0.63 eV lower.", "HSE06 puts the conduction bottom at zone-boundary point k = (0.5, −0.5, 0.5), so the electrons' masses may differ from these.", "HSE06 puts the valence top at zone-boundary point k = (0.5, −0.5, 0.5), so the holes' masses may differ from these.", "The gap of these bands, 1.29 eV, is well under HSE06's, 3.82, but HSE06 can overstate the gaps of such compounds, so either may be the nearer.", "The remaining notes are on the crystal's structure and ground state.", "The magnetic order is undecided, since the lowest states are too close to rank with confidence. The spins lie 7.6 Å or more apart and hardly couple, so they would be paramagnetic at all but the lowest temperatures."], "on_the_method": {"known_error": "We have no test on magnets or on bands as narrow as its electrons' and holes', whose masses depend strongly on the functional, and whose real carriers often hop as small polarons."}}, "run_times": {"this_property": ["r²SCAN+rVV10 single point with band energies, 6 runs (71 atoms, 64 k-points, spin-polarised): from 89 s (bands at 32 k-points) to 4.2 min (bands at 160 k-points) on 16 vCPUs (AMD EPYC), summing to 17 min.", "BoltzTraP2, band interpolation and Boltzmann transport (71 atoms, 2 bands, 42 irreducible k-points): 3 s on 4 vCPUs (AMD EPYC).", "Together these used 4.6 vCPU-hours."]}}